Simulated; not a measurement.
{"formula": "CsCdAuTe2", "space_group": "Cmme", "property": "band gap", "method": {"name": "HSE06, without phonons or spin–orbit coupling, but for the values that name the coupling", "program": "dft", "known_error": "In our tests on 150 semiconductors to which it gave 1 to 4 eV, HSE06 missed the measured gap by 0.3 eV on average, and was up to about 1 eV too narrow in ionic ones."}, "notes": ["HSE06's band edges were sought on its k-mesh, at points where the ground state's bands lie at or near their edges, and where its own levels pointed to a narrower gap. So a place that symmetry doesn't fix is usually taken from those bands, and is only rough.", "The change that spin–orbit coupling makes to the gap is from HSE06 made self-consistent with it.", "In our tests on 16 gaps under 4 eV, HSE06 with the coupling was 0.2 eV narrower than measured on average, and it can be 1 eV narrower in an ionic crystal.", "Coordinates of k are in the reciprocal axes of the conventional cell."], "structure": {"cell": {"a": 6.881, "b": 14.983, "c": 6.923}, "sites": [["Cs", "4g", 0, 0.25, 0.2723], ["Cd", "4a", 0.25, 0, 0], ["Au", "4d", 0, 0, 0.5], ["Te", "8m", 0, 0.1146, 0.7789]], "relaxed_in": "r²SCAN+rVV10", "starting_structure": "a calculated one from the Alexandria database"}, "values": {"band_gap_eV": 2.57, "gap_type": "indirect", "valence_top_at": "zone-boundary point k = (0, 0, 0.5)", "conduction_bottom_at": "near k = (0.34, 1, 0.37)", "least_direct_gap_eV": 2.73, "least_direct_gap_at": "near k = (0.35, 1, 0.44)", "band_gap_with_spin_orbit_eV": 2.36, "least_direct_gap_with_spin_orbit_eV": 2.55}, "ground_state": {"method": "r²SCAN+rVV10", "program": "dft", "energy_above_hull_meV_per_atom": 6, "band_gap_eV": 2.13, "band_gap_with_spin_orbit_eV": 1.95, "magnetic_order": "none"}, "run_times": {"this_property": ["HSE06 single point with band energies, 2 runs (10 atoms): 19 s (3×3×3 k-mesh, bands at 4 k-points) and 24 s (36 k-points, bands at 6 k-points) on 16 vCPUs (AMD EPYC).", "HSE06+SOC single point with band energies (10 atoms, 3×3×3 k-mesh, bands at 4 k-points): 2.1 min on 32 vCPUs (Intel Xeon).", "Together these used 78 vCPU-minutes."]}}